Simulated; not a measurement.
{"formula": "Li2TeO4", "space_group": "P4_122", "property": "orbital make-up of the electronic states", "method": {"name": "r²SCAN, with Löwdin's projections of the states", "program": "our DFT code", "known_error": "In our tests on 61 crystals, our DFT code and VASP agreed within 0.05 eV on a centre and 1 point on a share nine times in ten, but another choice of orbitals often changes a share by 10 to 60% of itself, and typically moves a centre by 0.1 eV, or by 0.3 for an early metal's d and 0.7 for a metal's p."}, "notes": ["Our DFT code projects the states on free atoms' orbitals, made orthogonal by Löwdin's method, and our own script averages over energy, so counts and shares are approximate.", "A shell's centre is the mean energy of the middle 80% of its filled states, over all its element's atoms, and its marks are the means around their 10% and 90% points. Its count includes its share of the bonds, so a formally empty shell has one too.", "What a shell has below the lowest energy that is counted, as in the 2s bands of N, O and F, is left out, so its count can be short.", "Energies are from the valence-band top, and states are counted down to −12 eV, or −17 for Te 5s. A shell may have gaps between its marks, so its centre is a mean and needn't be a level. Weight in a distant band can pull a mark far out, and the centre too.", "The shares of the highest filled and the lowest empty state are means over any states that are degenerate with them. Those within 0.3 eV can differ, since a flatter band nearby can outweigh that state.", "The rest of the states lies in shells that aren't named, such as most elements' outer s, or in no orbital, as between the atoms. Most metals' empty p shells aren't projected on, so their neighbours' counts and shares take in part of that weight.", "These states are calculated without spin–orbit coupling, which would split Te 5p.", "The remaining notes are on the crystal's structure and ground state.", "The gap in r²SCAN is typically 20 to 30% too narrow, by our tests."], "values": {"filled_shells": {"Te 5s": {"electrons_per_atom": 0.7, "centre_eV": -9.07, "lower_mark_eV": -10.2, "upper_mark_eV": -7.6}, "Te 5p": {"electrons_per_atom": 1.3, "centre_eV": -4.93, "lower_mark_eV": -6.3, "upper_mark_eV": -3.0}, "O 2p": {"electrons_per_atom": 5.1, "centre_eV": -1.98, "lower_mark_eV": -5.5, "upper_mark_eV": -0.3}}, "shares_within_0.3_eV_of_the_valence_band_top_percent": {"O 2p": 98, "the rest": 2}, "shares_within_0.3_eV_of_the_conduction_band_bottom_percent": {"O 2p": 41, "Te 5s": 25, "Te 5p": 1, "the rest": 34}, "shares_of_the_highest_filled_state_percent": {"O 2p": 98, "Te 5p": 1, "the rest": 1}, "shares_of_the_lowest_empty_state_percent": {"O 2p": 38, "Te 5s": 23, "Te 5p": 1, "the rest": 39}}, "structure": {"cell": {"a": 6.036, "c": 8.305}, "sites": [["Li", "4a", 0, 0.2076, 0], ["Li", "4c", 0.2455, 0.2455, 0.375], ["Te", "4b", 0.5, 0.2299, 0], ["O", "8d", 0.0309, 0.2683, 0.7446], ["O", "8d", 0.2751, 0.4808, 0.9841]], "relaxed_in": "r²SCAN", "starting_structure": "a calculated one from the Materials Project"}, "ground_state": {"method": "r²SCAN", "program": "our DFT code", "energy_above_hull_meV_per_atom": 0, "magnetic_order": "none"}, "run_times": {"this_property": ["Our DFT code, r²SCAN single point with density of states (28 atoms, 48 k-points, 567-point k-mesh for the density of states): 26 s on 16 vCPUs (AMD EPYC)."]}}